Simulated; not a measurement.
{"formula": "CuPtO2", "space_group": "Pmna", "property": "refractive index and optical absorption", "method": {"name": "r²SCAN by independent particles, moved to HSE06's gap, without excitons, local fields, phonons or spin–orbit coupling", "program": "dft", "known_error": "We have no test on magnets, and in our tests on 54 other crystals with direct gaps over 1.2 eV, it missed the refractive index measured below the gap by 3% on average."}, "notes": ["Spin–orbit coupling, which is left out, narrows the band gap by an estimated 0.11 eV, and may move the onsets by as much.", "The onsets share the error of HSE06's gap. In our tests on nine magnetic oxides of copper, HSE06's gap was always wider than the measured one, by 1.4 eV on average.", "The remaining notes are on the crystal's structure and ground state.", "With spin–orbit coupling a gap in r²SCAN is usually too narrow, so it needn't be nearer the real one than the gap without.", "r²SCAN can choose the wrong magnetic order, or give one to a crystal that really has none."], "caution": "Some of these results are doubtful; see the notes after them.", "values": {"refractive_index_at_long_wavelengths": 2.75, "electronic_permittivity": 7.54, "refractive_index_at_589_nm": 3.05, "refractive_index_at_589_nm_by_polarisation": {"along a": 3.21, "along b": 2.98, "along c": 2.94}, "birefringence_at_long_wavelengths": 0.178, "birefringence_at_589_nm": 0.268, "abbe_number": null, "onset_of_direct_absorption_at_1_per_μm_eV": 2.85, "onset_above_band_gap_eV": 0.37, "onset_of_direct_absorption_at_10_per_μm_eV": 2.87, "direct_absorption_at_589_nm_per_μm": 0, "efficiency_of_an_ideal_solar_cell_0.5_μm_thick_by_direct_absorption_percent": 5.5}, "structure": {"cell": {"a": 5.236, "b": 4.231, "c": 4.254}, "sites": [["Cu", "2a", 0, 0, 0], ["Pt", "2c", 0.5, 0.5, 0], ["O", "4g", 0.25, 0.2363, 0.25]], "relaxed_in": "r²SCAN", "starting_structure": "a calculated one from the Materials Project"}, "ground_state": {"method": "r²SCAN", "program": "dft", "energy_above_hull_meV_per_atom": 0, "magnetic_order": "antiferromagnetic"}, "notes_on_the_results": {"notes": ["Every transition is moved up by 1.85 eV, which makes the least direct gap 2.85 eV, as in HSE06. The band gap in HSE06 is 2.48 eV, and without phonons nothing is absorbed between the two.", "The transition across r²SCAN's least direct gap is forbidden or nearly so: its Kane energy 2|p|²/m is under 0.01 eV. The first transition at that point whose mean Kane energy is 1 eV or more lies 2.79 eV higher. But absorption is strong just above that gap, so the transition across the least direct gap doesn't describe the edge.", "The polarisations' onsets lie close together: their spread, from where one reaches 1 per μm to where all do, is 0.03 eV.", "Up to 10 eV, the mean ε₂, smoothed, has peaks of 13 at 3.0 eV, 7.5 at 5.4 eV, 8.8 at 7.1 eV and 6.5 at 9.1 eV.", "The mean index rises by 0.4044 from 656 to 486 nm, for an Abbe number of 5.1, which doesn't count, since with phonons the crystal would absorb some of that light across its indirect gap.", "Sunlight (AM1.5G) offers 6.5 mA/cm² above the band gap of 2.48 eV, of which a film 500 nm thick on a mirror, with no reflection at its front, absorbs 2.8 by direct transitions. With only the radiative loss of a perfect absorber with that gap, a film's efficiency would be 5.5%. With so indirect a gap a real film also absorbs with a phonon's help, as silicon does, and could be far more efficient. That is as uncertain as the absorption near the edge.", "The shift exceeds the gap that it corrects, so the strength of the absorption near the edge is uncertain. Where that absorption is strong, the index is uncertain too, even at long wavelengths. In a magnet one shift for all transitions is crude, and those within an ion's own shell, which colour many such crystals, are missing. If p, d or f levels of Pt form a band edge, spin–orbit coupling mixes them, which can brighten a weak or forbidden transition, though not one that parity forbids.", "The remaining notes are on the crystal's structure and ground state.", "Without a U, the gap in r²SCAN of a compound with moments on an open d shell can be several times too narrow."]}, "run_times": {"this_property": ["HSE06 single point with band energies (16 atoms, 54 k-points, bands at 11 k-points, spin-polarised): 62 s on 16 vCPUs (AMD EPYC).", "r²SCAN single point with independent-particle optics, 2 runs (16 atoms, 448 k-points, spin-polarised): 34 s (1 k-point for the optics, 41 empty bands) and 12 min (64 empty bands) on 16 vCPUs (AMD EPYC).", "Together these used 3.6 vCPU-hours."]}}